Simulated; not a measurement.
{"title": "A matched pair for the selective deposition of Al: AlHMe₂, with no inhibitor, on Cu(111) and on SiOCH", "precursor": "AlHMe₂ [hydridodimethylaluminium]", "co-reactant": "H₂ [hydrogen]", "series": ["Selective deposition: each precursor, with no inhibitor, on two surfaces. The first is bare Cu(111), and the second is methylated amorphous SiO₂ (a model of SiOCH), with 2.8 Si–CH₃ and 1.4 OH per nm²"], "method": "Plane-wave PAW DFT, on periodic slabs. Learned potentials quenched any glass and proposed the poses and paths, and r²SCAN+rVV10 refined the lowest, so it gives the structures, bond lengths and charges. The other functionals' energies are single points on those structures, with hybrids only where the slab has a gap. A lower pose or path may exist, and only a few sorts of first reaction were searched.", "known_errors": "Such calculations failed our test of whether they predict a measured selectivity. A kinetic rule, which we fixed beforehand, turned their energies into a call of growth on one surface, on the other, or with no selectivity. It was right for 22 of 50 published cases (44%), where always saying “no selectivity” is right for 25. Of the 25 selective cases it got 6 and had 3 backwards, and it called 9 of the other 25 selective. Where all the functionals agreed it was right for 19 of 38. On 24 further cases it got 11, as does that same guess. This tests the slabs, the energies and that rule together, and says nothing of any one energy's accuracy. The simpler comparisons of rates that are given here weren't tested themselves, and neither they nor the methods' agreement should be read as a forecast of whether or where a film grows. Each surface is one small, ideal patch, which is taken to stay as it is. A rate is that of the most reactive site that was found, however scarce, so a face with few such sites can seem as reactive as one with many. Steps, grain boundaries, dirt, later reactions, the precursor's decomposition in the gas and the growth of nuclei are left out, so a ratio of first steps' rates isn't a film's selectivity. This method's transition states missed our check against measurements: r²SCAN+rVV10 put 18 of 19, mostly of small molecules on silicon and metals, lower against the gas than experiments do, and was off by 0.38 eV on average (76% of their mean size, or 3.7 decades in a rate at 250 °C), and rev-vdW-DF2 by 0.30 eV (59%). A second check judged r²SCAN+rVV10's mean errors by pass marks that we fixed beforehand. Its measurements are mostly of small molecules, and its desorptions mostly of weakly bound ones, near 200 K. The 55 free-energy barriers to desorption from metals were 22% off, mostly too high, which passes, but is no better than guessing one value for all (rev-vdW-DF2 was 30% off, mostly too low, and misses). Without Au and Ag r²SCAN+rVV10's error is 32%, which would miss. The 31 on bare oxides and graphite were 18% off, which passes (rev-vdW-DF2 was 29% off, and misses). The 20 prefactors of desorption were 1.5 decades off, mostly too high, which only just passes, but is no better than guessing one value for all. The 16 free-energy barriers to a first reaction on metals were 26% off, mostly too low, which misses (rev-vdW-DF2 was 26% off, mostly too low, and misses). The 14 free-energy barriers to a layer's decomposition on metals were 51% off, mostly too high, which misses, and is no better than guessing one value for all (rev-vdW-DF2 was 50% off, and misses). The worst was four times too high, in a perfect layer that left its fragments no free site, and 3 more layers gave no value. The 10 chances that a precursor reacts at a collision were 4.2 decades off, too high in 8, which misses, and is no better than guessing one value for all (rev-vdW-DF2 was 4.0 decades off, too high in 8, and misses). About half of those references are our estimates from the dose that saturates a face, whereas the calculation is for its best site. The 12 chances that H₂ or CH₄ reacts at a collision with a metal were 1.6 decades off, too high in 12, which passes (rev-vdW-DF2 was 1.0 decades off, too high in 10, and passes). The 43 full layers' densities were 27% off, which misses. On metals the outcome was right for 42 of 43 molecules that react on heating, and 18 of 27 that leave whole, which misses. Another 5 of its slowest cases hadn't ended. No rate was checked for a precursor of Mo, Ru or Hf, on a native oxide, or for any precursor on a layer. The SiOCH slab may not be in its lowest form. ", "definitions": "Energies are electronic ones, in eV, with no zero-point term. A binding energy, a top and a reaction energy count from the surface and the molecule apart, and are negative where they lie lower. A reaction's top is its highest saddle, or what stands in for one, and its products may lie higher still. Its barrier is that top above the whole molecule's bound state, as it's given. No barrier was searched between that state and the gas or a path's start, so the desorption barrier is taken as the binding's size. A reaction's values are those of the site where its path was followed, and its product may lie lower at another. A table of the fastest reaction's rates takes each method's own fastest at each temperature. A star marks what is bound to the surface, and ·H a molecule or ligand that has taken up a hydrogen.", "rates": {"about": "Rates are by transition-state theory, from each named method's energies on r²SCAN+rVV10's structures, with a value for each temperature. The spread is the range of the methods' logarithms. rev-vdW-DF2 and optB88-vdW are close kin, so their agreement shows little. Gases are ideal, with their translation, rigid rotation, symmetry number and spin. Calculated vibrations are r²SCAN+rVV10's harmonic ones, of the whole molecule and of the surface's light atoms that it engages. A small imaginary one counts as real, and any under 50 cm⁻¹ is raised to that. Estimated vibrations come from a rule of ours, which turns a gas's rigid motions into soft vibrations and is fitted to calculated ones, so their prefactors are only typical ones. On 919 calculated states, most of them outside that fit, it misses the free energy's thermal part by 12% on average (about 13-fold in a rate at 280 °C), and by far more with bulky ligands, so it's shifted to match a like calculated state where there is one. Every site is taken to cover 0.2 nm², to match the calculated one, to ignore its neighbours and to trap each molecule that strikes it while it's empty. Desorption follows from that by detailed balance. “At once” marks a constant over kT/h, about 10¹³ s⁻¹, where this theory fails and no spread is given. A reaction's rate is how fast an unreacted site is converted for good, if that were its only reaction. A product can fall back until its by-product leaves, or until a further step uses it up, which is assumed to take a second. Only the time that a site spends unreacted is counted, so a rate can exceed that step's. A reaction with no barrier, whose product lies below the bound molecule, is taken straight from the gas, with no wait as that molecule, so its rate is an upper limit. An H atom that splits off an arriving molecule on a metal is assumed not to return. The rate includes the wait for a molecule, so it can't exceed the collisions, and methods that all reach that limit may still differ on the barrier. Tunnelling, other conformers and a weakly bound molecule's free gliding are left out, so the spread isn't the whole error. These are single steps on an ideal face, and not rates of growth.", "celsius": [150, 250, 350], "pressures_Pa": {"precursor": 10, "co-reactant": 100}}, "surfaces": {"Cu(111)": {"is": "bare Cu(111)", "work_function_eV": {"r²SCAN+rVV10": 4.93}}, "SiOCH": {"is": "methylated amorphous SiO₂ (a model of SiOCH), with 2.8 Si–CH₃ and 1.4 OH per nm²", "note": "This is one patch of 1.5 nm² of one glass, whose sites differ from each other and from other patches'. It has strained small rings, and hollows about 5 Å deep. Its methyls are all on top, where a real low-k film also has them inside, and often pores.", "slab's_band_edges_from_the_vacuum_eV": {"r²SCAN+rVV10": {"highest_filled": -7.73, "lowest_empty": -1.43}, "HSE06-D3(BJ)": {"highest_filled": -8.57, "lowest_empty": -1.24}}}}, "precursor_on_the_clean_surfaces": {"Cu(111)": {"cell": "0.88 nm², 64 atoms before the gas, 4×4 k-points and 510 eV", "whole_molecule": {"held_by": "3 bonds between its Al and the face's Cu and 1 bond between its H and the face's Cu", "shortest_distances_Å": {"its Al to the face's Cu": 2.5, "its H to the face's Cu": 1.59}, "its_most_stretched_bond": "Al–H, by 15%", "bader_charge_of_the_bound_molecule_e": 0.22, "binding_energy_eV": {"r²SCAN+rVV10": -1.75, "rev-vdW-DF2": -1.38, "optB88-vdW": -1.37, "spread": "0.38 eV (22%)"}, "vibrations": "calculated", "desorption": {"log10_prefactor_per_second_at_250_C": 16.7, "log10_rate_constant_per_second": {"r²SCAN+rVV10": [-3.2, 0.7, 3.2], "rev-vdW-DF2": [1.2, 4.2, 6.2], "optB88-vdW": [1.3, 4.2, 6.2], "spread": [4.5, 3.5, 3.0]}}}, "fastest_reaction_by_r²SCAN+rVV10_at_250_C": {"equation": "AlHMe₂ → AlMe₂* + H*", "doubts": ["Some of these results are doubtful; see the notes after them."], "sort": "scission of its Al–H bond", "bader_charge_of_the_gas's_atoms_at_its_end_e": 0.32, "reaction_energy_eV": {"r²SCAN+rVV10": -1.87, "rev-vdW-DF2": -1.48, "optB88-vdW": -1.44, "spread": "0.43 eV (23%)"}, "vibrations": "calculated", "notes_on_the_results": {"doubts": ["No barrier was found on the path to its product, so its rate is an upper limit."]}}, "log10_rate_of_the_fastest_reaction_per_site_per_second": {"r²SCAN+rVV10": [4.5, 4.5, 4.4], "rev-vdW-DF2": [4.5, 4.5, 4.4], "optB88-vdW": [4.5, 4.5, 4.4], "spread": [0.0, 0.0, 0.0]}, "other_reactions": [{"equation": "AlHMe₂ → AlHMe* + Me*", "r²SCAN+rVV10": {"top_eV": -1.32, "reaction_energy_eV": -1.53}, "notes_on_the_results": {"doubts": ["At 250 °C its product mostly falls back."]}}]}, "SiOCH": {"cell": "1.45 nm², 109 atoms before the gas, 1×1 k-points and 540 eV", "whole_molecule": {"held_by": "1 bond between its Al and the face's O and 1 dihydrogen bond between its H and the face's H", "shortest_distances_Å": {"its Al to the face's O": 2.02, "its H to the face's H": 1.65}, "bader_charge_of_the_bound_molecule_e": 0.06, "binding_energy_eV": {"r²SCAN+rVV10": -1.13, "rev-vdW-DF2": -1.01, "optB88-vdW": -1.14, "HSE06-D3(BJ)": -1.16, "ωB97M-V": -1.11, "spread": "0.15 eV (13%)"}, "vibrations": "calculated", "desorption": {"log10_prefactor_per_second_at_250_C": 17.7, "log10_rate_constant_per_second": {"r²SCAN+rVV10": [5.5, 7.9, 9.4], "rev-vdW-DF2": [7.0, 9.1, 10.5], "optB88-vdW": [5.4, 7.8, 9.4], "HSE06-D3(BJ)": [5.2, 7.6, 9.2], "ωB97M-V": [5.8, 8.1, 9.6], "spread": [1.8, 1.5, 1.3]}}}, "fastest_reaction_by_r²SCAN+rVV10_at_250_C": {"equation": "O–H* + AlHMe₂ → O–AlMe₂* + H₂", "sort": "exchange of its H with the face's O–H", "lengths_at_its_top_Å": {"O–H, parting": 1.13, "Al–H, parting": 1.73, "H–H, forming": 1.19, "Al–O, forming": 1.93}, "barrier_eV": {"r²SCAN+rVV10": 0.38, "rev-vdW-DF2": 0.37, "optB88-vdW": 0.37, "HSE06-D3(BJ)": 0.4, "ωB97M-V": 0.52, "spread": "0.15 eV (39%)"}, "top_eV": {"r²SCAN+rVV10": -0.75, "rev-vdW-DF2": -0.64, "optB88-vdW": -0.78, "HSE06-D3(BJ)": -0.76, "ωB97M-V": -0.59, "spread": "0.19 eV (25%)"}, "reaction_energy_with_the_by_product_in_the_gas_eV": {"r²SCAN+rVV10": -1.9, "rev-vdW-DF2": -1.84, "optB88-vdW": -2.01, "HSE06-D3(BJ)": -1.87, "ωB97M-V": -1.87, "spread": "0.17 eV (9%)"}, "desorption_barrier_of_the_by_product_eV": {"r²SCAN+rVV10": 0.1, "rev-vdW-DF2": 0.06, "optB88-vdW": 0.07, "HSE06-D3(BJ)": 0.11, "ωB97M-V": 0.1, "spread": "0.05 eV (50%)"}, "vibrations": "calculated", "log10_prefactor_per_second_at_250_C": 12.8}, "log10_rate_of_the_fastest_reaction_per_site_per_second": {"r²SCAN+rVV10": [4.5, 4.5, 4.4], "rev-vdW-DF2": [4.5, 4.4, 4.2], "optB88-vdW": [4.5, 4.5, 4.4], "HSE06-D3(BJ)": [4.5, 4.5, 4.4], "ωB97M-V": [4.5, 4.4, 3.9], "spread": [0.0, 0.1, 0.5]}, "other_reactions": [{"equation": "O–H* + AlHMe₂ → O–AlHMe* + CH₄", "r²SCAN+rVV10": {"top_eV": -0.6, "reaction_energy_with_the_by_product_in_the_gas_eV": -2.08}}]}}, "co_reactant_on_the_clean_surface": {"Cu(111)": {"cell": "0.88 nm², 64 atoms before the gas, 4×4 k-points and 510 eV", "whole_molecule": {"held_by": "no bond or hydrogen bond, going by distances", "shortest_distances_Å": {"its H to the face's Cu": 2.99}, "bader_charge_of_the_bound_molecule_e": -0.01, "binding_energy_eV": {"r²SCAN+rVV10": -0.04, "rev-vdW-DF2": -0.04, "optB88-vdW": -0.06, "spread": "0.02 eV"}, "vibrations": "calculated", "desorption": {"log10_prefactor_per_second_at_250_C": 11.4, "log10_rate_constant_per_second": {"r²SCAN+rVV10": [11.9, 11.8, 11.7], "rev-vdW-DF2": [12.0, 11.9, 11.8], "optB88-vdW": [11.8, 11.7, 11.6], "spread": [0.2, 0.2, 0.2]}}}, "fastest_reaction_by_r²SCAN+rVV10_at_250_C": {"equation": "H₂ → H* + H*", "doubts": ["Some of these results are doubtful; see the notes after them."], "sort": "scission of its H–H bond", "lengths_at_its_top_Å": {"H–H, parting": 0.91}, "bader_charge_of_the_gas's_atoms_at_its_end_e": -0.6, "barrier_eV": {"r²SCAN+rVV10": 0.37, "rev-vdW-DF2": 0.57, "optB88-vdW": 0.68, "spread": "0.31 eV (84%)"}, "top_eV": {"r²SCAN+rVV10": 0.33, "rev-vdW-DF2": 0.53, "optB88-vdW": 0.62, "spread": "0.29 eV (88%)"}, "reaction_energy_eV": {"r²SCAN+rVV10": -0.73, "rev-vdW-DF2": -0.38, "optB88-vdW": -0.28, "spread": "0.45 eV (62%)"}, "vibrations": "calculated", "log10_prefactor_per_second_at_250_C": 9.6, "notes_on_the_results": {"doubts": ["By r²SCAN+rVV10 at 250 °C its H could return within a second, so its rate holds only if that H is carried off.", "Its reaction energy is that of a lower form of the product, to which no way was calculated."]}}, "log10_rate_of_the_fastest_reaction_per_site_per_second": {"r²SCAN+rVV10": [0.7, 1.4, 1.8], "rev-vdW-DF2": [-1.7, -0.6, 0.2], "optB88-vdW": [-2.8, -1.5, -0.6], "spread": [3.5, 2.9, 2.4]}}}, "comparison": {"about": "These are calculated steps on ideal slabs, and no forecast of whether or where a film grows, even where the methods agree. A rule that we built on such steps called 22 of 50 published cases of selective deposition rightly (44%), where always saying “no selectivity” gets 25. What follows comes from the same states as the rates above. The precursor's uptake is how often an empty site gains it for at least a second. Where the bound molecule stays that long, every collision is assumed to count, less any that a calculated saddle before that state turns back. Otherwise it's the collisions times the chance of its likeliest reaction that leaves its central atom there. It has a range where a product can fall back or carry that atom off, or where the whole molecule, if it ignored its neighbours, would fill most sites but leaves within a second, as the further step that uses that state up takes a second or no time. Where r²SCAN+rVV10 has a by-product leave within that second, its calculated exit is the further step, and gives no range.", "log10_of_the_precursor's_uptake_on_Cu(111)_over_that_on_SiOCH": {"r²SCAN+rVV10": [0.0, 0.0, 0.0], "rev-vdW-DF2": [0.0, 0.0, 0.3], "optB88-vdW": [0.0, 0.0, 0.0], "spread": [0.0, 0.0, 0.3]}, "at_250_C": "By r²SCAN+rVV10, on Cu(111) the precursor is taken up by reacting (AlHMe₂ → AlMe₂* + H*), at about 10^4 s⁻¹. On Cu(111) DFT didn't search for a barrier on the way to that path's start, so the rate may be too high. On SiOCH the precursor is taken up by reacting (O–H* + AlHMe₂ → O–AlMe₂* + H₂), at about 10^4 s⁻¹. Its calculated uptake is within tenfold on the two by all 3 methods. It's over 1 s⁻¹ on both by all 3 methods."}, "run_times": {"about": "Measured hours of all the calculations that this pair draws on, most of which other records share. A card is a GPU.", "programs": ["dft", "dft", "PET-MAD-S 1.6.0", "simple-dftd3 1.7"], "r²SCAN+rVV10": {"core_hours": 298.27}, "rev-vdW-DF2": {"core_hours": 25.29}, "optB88-vdW": {"core_hours": 40.19}, "HSE06-D3(BJ)": {"core_hours": 14.98}, "ωB97M-V": {"core_hours": 43.24, "card_hours": 0.01}, "searches, and other runs": {"core_hours": 100.31, "card_hours": 0.06}}}